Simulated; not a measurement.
{"formula": "Cs3B6H12Se4Br", "space_group": "P6_3mc", "property": "point defect", "of": {"defect": "Se on Br's site"}, "method": {"name": "r²SCAN supercell at one k-point, searched from several starting structures in PBEsol, corrected for its size, and set against HSE06's band edges", "program": "VASP 6.6.1, with our DFT code for the band edges and the permittivity, and pydefect 0.10.1 for the correction"}, "notes": ["Charges from +3 to −1 were calculated, in a supercell of 104 atoms whose images lie 10.7 Å apart. There, at one mean-value k-point, away from Γ, VASP relaxed 16 defect structures with PBEsol, and then, with r²SCAN, the best at each charge that the defect held. A relaxation stops, often at its first step in the second functional, once it is predicted to gain under 4 meV more in the first or 8 meV in the second, and that gain is counted. One that runs out of steps may have up to 50 meV left. The size correction (after Kumagai and Oba) uses a static permittivity of 5.4 to 5.9 by axis.", "The remaining notes are on the crystal's structure and ground state.", "The gap in r²SCAN is typically 20 to 30% too narrow, by our tests."], "caution": "Some of these results are doubtful; see the notes after them.", "structure": {"cell": {"a": 10.721, "c": 8.887}, "sites": [["Cs", "6c", 0.1558, 0.8442, 0], ["B", "6c", 0.2308, 0.7692, 0.3657], ["B", "6c", 0.4363, 0.5637, 0.6689], ["H", "6c", 0.4338, 0.5662, 0.8046], ["H", "6c", 0.4963, 0.5037, 0.6174], ["H", "12d", 0.1076, 0.4044, 0.3236], ["Se", "2b", "1/3", "2/3", 0.2765], ["Se", "6c", 0.2258, 0.7742, 0.5969], ["Br", "2a", 0, 0, 0.254]], "relaxed_in": "r²SCAN", "starting_structure": "a calculated one from the Materials Project"}, "values": {"stable_charges": null, "transition_levels": null, "formation_energy_with_fermi_level_at_valence_band_top_eV": null, "formation_energy_with_fermi_level_in_mid_gap_eV": null}, "ground_state": {"method": "r²SCAN", "program": "our DFT code", "energy_above_hull_meV_per_atom": 0, "magnetic_order": "none"}, "notes_on_the_results": {"notes": ["The band edges are HSE06's, by our DFT code, 5.6 eV apart. Aligned by the mean electrostatic potential, HSE06's valence-band top lies 0.38 eV below r²SCAN's, and its conduction-band bottom 0.23 eV above r²SCAN's, whose gap is 5.01 eV with the supercell's settings. Unless it is said below, a deep level stays put while those edges move, so its depth changes by that edge's shift.", "The defect's levels aren't settled, since at a charge of +1 a run didn't finish or didn't settle.", "The study goes on without counting those runs of the defect, so none of the numbers below is settled. As the Fermi level rises through the gap, the defect's charge goes from +2 to +1, then 0, then −1. (+2/+1) lies 0.33 eV above the valence-band top and 5.29 eV below the conduction-band bottom. (+1/0) lies 1.73 eV above the valence-band top and 3.89 eV below the conduction-band bottom. (0/−1) lies 2.47 eV above the valence-band top and 3.15 eV below the conduction-band bottom. A missing state could only deepen the acceptor level.", "At a charge of −1, it has 6 Cs at 3.46 to 3.51 Å, 6 H at 3.95 Å, 3 B at 4.41 Å and 3 Se at 4.41 to 4.44 Å, where Br had 6 Cs at 3.63 to 3.67 Å, 6 H at 3.94 Å, 3 B at 4.40 Å and 3 Se at 4.42 Å. At a charge of 0, with one unpaired electron and 91% of the atoms' spin on one Se, it has 6 Cs at 3.62 to 3.71 Å, 6 H at 3.88 to 3.99 Å, 3 Se at 4.25 to 4.49 Å and 3 B at 4.38 to 4.45 Å, where Br had 6 Cs at 3.63 to 3.67 Å, 6 H at 3.94 Å, 3 B at 4.40 Å and 3 Se at 4.42 Å. At a charge of +1, it has 1 Se at 2.32 Å, 2 H at 3.12 to 3.16 Å, 3 Cs at 3.43 to 3.47 Å and 2 B at 4.12 Å, where Br had 6 Cs at 3.63 to 3.67 Å, 6 H at 3.94 Å, 3 B at 4.40 Å and 3 Se at 4.42 Å (of which 3 Cs are now 5.32 to 5.43 Å away, 1 B is now 6.38 Å away, 4 H are now 4.18 to 5.78 Å away and 2 Se are now 5.40 Å away), and lies 2.1 Å off the site. At a charge of +2, with one unpaired electron and 90% of the atoms' spin on one Se and one Br, it has 1 Se at 2.36 Å, 2 H at 3.29 Å, 3 Cs at 3.48 to 3.69 Å and 2 B at 4.26 Å, where Br had 6 Cs at 3.63 to 3.67 Å, 6 H at 3.94 Å, 3 B at 4.40 Å and 3 Se at 4.42 Å (of which 3 Cs are now 5.30 to 5.58 Å away, 1 B is now 6.51 Å away, 4 H are now 4.30 to 5.88 Å away and 2 Se are now 5.42 Å away), and lies 2.3 Å off the site, and one Br atom has moved 1.0 Å towards the defect's site.", "Formation energy, not settled: 1.31 eV with the Fermi level in mid-gap (−0.41 eV at the valence-band top and −1.50 eV at the conduction-band bottom), with chemical potentials, counted from the elements at 0 K, of −0.09 eV for Se and −1.19 eV for Br, in equilibrium with solid CsBr from the Materials Project, solid Cs₃(B₁₂H₁₂)Br from the Materials Project, solid BSe₂ from the Materials Project and solid Cs₄B₉Se₉ from the Materials Project. By these energies the crystal can't form from Br₂ and H₂ at 1000 K and 1 bar (−1.08 eV for Br and −0.71 eV for H), so the growth that needs the least of those gases is taken, whether or not it is the best. Where the energy is below zero, the defect would form until it had moved the Fermi level.", "At a charge of 0 the defect can capture an electron from the conduction-band bottom, which frees 3.15 eV. Its luminescence isn't settled, since its levels aren't, so these numbers are only for information. The atoms then move, by 6.4 amu^½ Å in mass-weighted distance, and give 0.60 eV to phonons, so the emission peaks at 2.55 eV. Of that relaxation, 0.24 eV is the correction for the cell's size, mostly for the ions' polarisation beyond it. The motion and its forces are only those within the cell. By the forces that set off that motion, the phonons' mean energy is 29 meV, and so the Huang–Rhys factor is 21. That makes the band 0.31 eV wide at half its height in the cold, and 0.44 eV at 300 K. The two states' parabolas cross 2.7 eV up, which is the classical barrier to capture without light. Any error in HSE06's gap passes into these energies.", "At a charge of +1 at least one starting structure didn't settle, or rearranged the whole cell, and is left out.", "At a charge of +1 and +2 it has moved so far that it is really an interstitial beside a vacancy. Only the nearest neighbours are listed, so longer bonds may be left out."], "on_the_method": {"known_error": "This sort of defect wasn't checked systematically, but donors' levels deeper than 0.1 eV were 0.4 eV from measured ones on average, and anion vacancies' 0.6 eV; formation energies were 0.5 eV off for Schottky and Frenkel pairs, nearly all in halides, and a like calculation of neutral oxygen vacancies was 0.8 eV off."}}, "run_times": {"this_property": ["Our DFT code, r²SCAN single point (52 atoms, 3×3×3 k-mesh): 54 s on 4 vCPUs (Intel Xeon).", "Our DFT code, HSE06 single point with band energies (52 atoms, 12 k-points, bands at 2 k-points): 2.2 min on 32 vCPUs (AMD EPYC).", "Our DFT code, r²SCAN single point with band energies (52 atoms, 36 k-points, bands at 4 k-points): 12 s on 16 vCPUs (AMD EPYC).", "Our DFT code, r²SCAN DFPT Γ-point phonons, permittivity and Born charges with their ground state (52 atoms, 3×3×3 k-mesh, further k-points of its own for the field's response): 4.3 min on 16 vCPUs (Intel Xeon).", "pydefect, finite-size charge corrections, 18 runs: 2 to 4 s each on 4 vCPUs, summing to 42 s.", "Its runs, timed or not, include those on the perfect crystal, and any on an element, but not those behind its hull of competing phases."]}}